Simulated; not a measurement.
{"title": "On chlorinated monoclinic HfO₂(-111), with 9.2 Cl per nm², one Hf atom takes 2 Me₂amd in exchange for the surface's halide", "sort": "ligand exchange", "process": "A model of a step in thermal atomic layer etching. Materials and reagents are varied systematically, so this pair needn't be a known or workable etch.", "surface": "chlorinated monoclinic HfO₂(-111), with 9.2 Cl per nm². The reacting atom is one of the top Hf atoms, chosen for its bonds to Cl. As prepared it has 4 O and 3 Cl as neighbours, of which no Cl is terminal. But the starting surface here is a rebuilt form that a search found, 0.76 eV below the prepared one in r²SCAN+rVV10, in which the Hf atom has already come out onto the surface, 3.2 Å from its site, and has 5 Cl and 1 O as neighbours. Some O and Cl have also changed sites.", "notation": "Each energy is that of its equation's right side less the left, so it's negative where energy is released. What isn't in square brackets is a gas. Me₂amd is N,N'-dimethylacetamidinate.", "series": [{"series": "On chlorides, heavier halides and chlorinated surfaces, a metal atom takes 2 Me₂amd in exchange for the surface's halide", "what_changes": "the surface", "here": "chlorinated monoclinic HfO₂(-111), with 9.2 Cl per nm²"}, {"series": "On surfaces of HfO₂ that end in a halide, a metal atom takes 2 Me₂amd in exchange for the surface's halide", "what_changes": "the face or the site", "here": "chlorinated monoclinic HfO₂(-111), with 9.2 Cl per nm²"}, {"series": "On chlorinated monoclinic HfO₂(-111), with 9.2 Cl per nm², one Hf atom takes 2 of an anionic ligand in exchange for the surface's halide", "what_changes": "the ligand", "here": "Me₂amd"}, {"series": "On chlorinated monoclinic HfO₂(-111), with 9.2 Cl per nm², one Hf atom takes one Me₂amd after another", "what_changes": "their number", "here": 2}], "method": {"slab": "The slab was cut from the bulk crystal, with 3 trilayers, of which the lowest is held. Some of the top layer's O were each exchanged for two Cl, at places that were sought with the learned potential PET-MAD and ranked in r²SCAN+rVV10. Its back has the same ending, which is held too. For this record DFT relaxed all but the 42 held atoms of the slab's 120 (Hf₃₆O₆₀Cl₂₄), in a periodic cell of 11.87 by 12.09 Å at 114° (1.31 nm²) that is 30 Å high.", "dft": "Plane-wave PAW DFT in our DFT code, with a cutoff of 570 eV (around which the plane waves fade out), the Γ point alone, Gaussian smearing of 0.02 eV and a dipole correction. Each gas is one molecule in a box, at the same cutoff. Structures were converged on r²SCAN+rVV10's own forces, to 0.03 eV/Å unless a doubt says otherwise, by our optimiser, in which a learned potential only chooses the next point. Each energy is then a single point with a search for lower electronic states, magnetic ones included. The values in HSE06-D3(BJ), rev-vdW-DF2, RPBE and ωB97M-V are such single points on r²SCAN+rVV10's structures, and not those methods' own minima or saddles. RPBE has no dispersion term, so can put a state that dispersion binds, as it does a large adsorbed molecule, far too high.", "search": "Each changed surface was searched with the potential PET-MAD-S 1.6, learned from r²SCAN without spin, with D3(BJ) added, in 288 to 528 relaxations from random starts, short hot dynamics, ligands placed anew and hops of anions. Only forms in which every ligand is whole and bonded to the reacting atom, and no other metal atom has moved by over 1.6 Å, were counted. Those counts include a deeper search, from new starts and with more moves of anions, for the starting surface, the surface with 1 Me₂amd on its Hf atom and 1 Cl fewer, the surface with 2 Me₂amd on its Hf atom and 2 Cl fewer and the surface without its Hf atom and 4 Cl. The prepared surface stays the start unless DFT puts another form over 0.1 eV lower. The vacancy was also searched without the limit on moves, which gained 0.1 eV at most. More starts were then made from these states' forms and their relatives' (with other ligands, or more or fewer, on this slab or a like one), and most were first relaxed and ranked with a second learned potential. Such a start led DFT to the given form of [the starting surface], [the surface with 1 Me₂amd on its Hf atom and 1 Cl fewer] and [the surface with 2 Me₂amd on its Hf atom and 2 Cl fewer]. This record's counts and times leave out that ranking, and the starts that weren't kept. Molecules' shapes and spins were searched with the learned potential OrbMol-v2. DFT relaxed the lowest one or few of each, and its own lowest is given. A lower form may exist."}, "known_errors": ["This sort missed our check against the temperatures at which chlorosilanes and TiCl₄ begin to etch fluoride powders, which tests only an order. Over 17 cases, the energy of an atom's whole removal from one flat face in r²SCAN+rVV10 put 28 of 38 like pairs (74%) in the measured order, where the mark was 75% and chance gives 50%. Those cases rest on seven slabs, and no other ligand or sort of surface was tested.", "A search with twice the effort and another seed led DFT to a form of one of the changed surfaces over 0.1 eV lower in 11 of 46 repeated cases (by up to 1.33 eV). Those repeats were made without any deeper search. On halides, slabs with 1.5 to 2.1 times the atoms changed 12 cases' energies by 0.076 eV on average (2.1% of their mean size), and by at most 0.22. VASP, on the same structures and where it found the same total moments, changed 26 cases' energies by 0.035 eV on average (1.3% of their mean size), and by at most 0.18. A finer k-mesh changed 24 cases' energies by 0.007 eV on average (0.2% of their mean size), and by at most 0.08.", "With two or more ligands on the atom, one search alone can miss a far lower form. ", "Molecules and crystals passed our check of the changes between like cases, against measured or tabulated enthalpies, which include the vibrations that these energies lack. r²SCAN+rVV10's mean errors, with their shares of the enthalpies' mean size, were 0.17 eV (5%) for 19 sublimations of halides, 0.10 eV (9%) for 13 gaseous dimers and adducts, 0.31 eV (33%) for 9 gas reactions that each exchange two to four F for Cl (half of it from InF₃ alone) and 0.33 eV (35%) for 4 reactions that form gaseous acetylacetonates. In the first two groups its values mostly lie above the enthalpies. On r²SCAN+rVV10's structures the four shares were 4, 8, 50 and 52% in HSE06-D3(BJ); 11, 10, 39 and 46% in rev-vdW-DF2; 43, 42, 41 and 53% in RPBE; 4, 5, 35 and 24% in ωB97M-V.", "Energies are electronic ones, extrapolated to no smearing, with no zero-point, thermal or entropy terms and no spin–orbit coupling. They hold for this slab and coverage, and the slab's size wasn't varied for this case.", "These are differences between minima. No barrier was calculated, nor any decomposition of the ligands, and each gas is the one written molecule, though some would condense or form larger ones."], "doubts": ["Its Cl are crowded, as close as about 3 Å, so taking one off also releases strain."], "values": [{"quantity": "energy to take up the last ligand from its acid", "definition": "[the surface with 1 Me₂amd on its Hf atom and 1 Cl fewer] + H(Me₂amd) → [the surface with 2 Me₂amd on its Hf atom and 2 Cl fewer] + HCl", "eV": {"r²SCAN+rVV10": 0.37, "HSE06-D3(BJ)": 0.39, "rev-vdW-DF2": 0.43, "RPBE": 1.57, "ωB97M-V": 0.21}, "agreement": "The 4 methods with dispersion agree on the sign, and span 0.22 eV, or 59% of r²SCAN+rVV10's value. RPBE, without dispersion, has the same sign as r²SCAN+rVV10."}, {"quantity": "energy for the atom to leave with its ligands", "definition": "[the surface with 2 Me₂amd on its Hf atom and 2 Cl fewer] → [the surface without its Hf atom and 4 Cl] + HfCl₂(Me₂amd)₂", "eV": {"r²SCAN+rVV10": 2.32, "HSE06-D3(BJ)": 2.55, "rev-vdW-DF2": 1.85, "RPBE": -1.24, "ωB97M-V": 2.71}, "agreement": "The 4 methods with dispersion agree on the sign, and span 0.86 eV, or 37% of r²SCAN+rVV10's value. RPBE, without dispersion, has the opposite sign to r²SCAN+rVV10."}, {"quantity": "energy for the atom to leave as its plain halide", "definition": "[the starting surface] → [the surface without its Hf atom and 4 Cl] + HfCl₄", "eV": {"r²SCAN+rVV10": 2.27, "HSE06-D3(BJ)": 2.53, "rev-vdW-DF2": 1.85, "RPBE": 0.02, "ωB97M-V": 2.51}, "agreement": "The 4 methods with dispersion agree on the sign, and span 0.68 eV, or 30% of r²SCAN+rVV10's value."}, {"quantity": "energy of the whole removal from this site", "definition": "[the starting surface] + 2 H(Me₂amd) → [the surface without its Hf atom and 4 Cl] + HfCl₂(Me₂amd)₂ + 2 HCl", "eV": {"r²SCAN+rVV10": 2.35, "HSE06-D3(BJ)": 2.6, "rev-vdW-DF2": 1.97, "ωB97M-V": 2.45}}], "notes": ["With 2 Me₂amd, 1 of the surface's own Cl has gone to a new site, and that state's energy includes this, on which the methods can differ much.", "Around the vacancy, 1 of the surface's own O has changed site. That state's energy includes this, on which the methods can differ much."], "states": {"about": "All of these are r²SCAN+rVV10's, unless a key names another method. An atom's number is its place in the cell, and a bonded neighbour is any atom within about 1.3 times the sum of the covalent radii. A slab's gap and edges are those of the whole thin slab at its k-points, surface states and underside included, so they aren't the material's own. Where a molecule has no bound empty level, its LUMO is a state of its box. The dipole is the whole cell's, and is positive where its positive end is on top. Numbers differ from state to state. Positions are those of the reacting atom, its ligands and their bonded neighbours, or of the atoms around a vacancy, with the vacuum along +z.", "each": [{"state": "the starting surface", "formula": "Hf₃₆O₆₀Cl₂₄", "other_starts_relaxed_by_dft_lie_higher_by_eV": [0.72, 0.72, 0.75, 0.76], "bonded_neighbours_Å": {"Hf107": "O104 2.06, Cl109 2.29, Cl110 2.34, Cl120 2.50, Cl114 2.52, Cl116 2.86"}, "bonds_that_tie_it_to_the_surface_Å": {"Hf107": [2.06, 2.5, 2.52, 2.86]}, "bader_charges_e": {"Hf107": 2.5}, "gap_eV": {"r²SCAN+rVV10": 3.55, "HSE06-D3(BJ)": 4.51}, "band_edges_from_the_vacuum_eV": {"r²SCAN+rVV10": {"highest_filled": -7.9, "lowest_empty": -4.36}, "HSE06-D3(BJ)": {"highest_filled": -8.5, "lowest_empty": -4.0}}, "dipole_e_Å": -0.1, "positions_Å": "O104 6.71 9.08 15.71; Hf107 6.29 8.54 17.65; Cl109 7.94 8.76 19.23; Cl110 4.61 7.65 19.00; Cl114 7.03 6.25 16.92; Cl116 3.93 8.69 16.04; Cl120 5.54 10.93 17.63"}, {"state": "the surface with 1 Me₂amd on its Hf atom and 1 Cl fewer", "formula": "Hf₃₆C₄H₉N₂O₆₀Cl₂₃", "other_starts_relaxed_by_dft_lie_higher_by_eV": [0.32, 0.32, 0.32, 2.12, 2.34, 2.42, 2.65], "bonded_neighbours_Å": {"Hf107": "O104 2.08, N120 2.14, N124 2.17, Cl110 2.35, Cl119 2.60, Cl113 2.68, C122 2.61"}, "bonds_that_tie_it_to_the_surface_Å": {"Hf107": [2.08, 2.6, 2.68]}, "ligands'_bonds_to_metal_atoms_Å": ["Me₂amd: N120–Hf107 2.14, C122–Hf107 2.61, N124–Hf107 2.17"], "rise_from_its_starting_place_Å": 0.18, "bader_charges_e": {"Hf107": 2.54, "N120": -1.33, "N124": -1.35, "sum over the ligands": -0.47}, "gap_eV": {"r²SCAN+rVV10": 2.57, "HSE06-D3(BJ)": 3.49}, "dipole_e_Å": 0.82}, {"state": "the surface with 2 Me₂amd on its Hf atom and 2 Cl fewer", "formula": "Hf₃₆C₈H₁₈N₄O₆₀Cl₂₂", "other_starts_relaxed_by_dft_lie_higher_by_eV": [0.23, 0.3, 0.47, 2.21, 2.22, 2.62, 2.62], "bonded_neighbours_Å": {"Hf107": "O104 2.14, N134 2.15, N123 2.17, N138 2.22, N119 2.25, C136 2.63, C121 2.67, Cl118 2.66, Cl113 2.73"}, "bonds_that_tie_it_to_the_surface_Å": {"Hf107": [2.14, 2.66, 2.73]}, "ligands'_bonds_to_metal_atoms_Å": ["Me₂amd: N119–Hf107 2.25, C121–Hf107 2.67, N123–Hf107 2.17", "Me₂amd: N134–Hf107 2.15, C136–Hf107 2.63, N138–Hf107 2.22"], "rise_from_its_starting_place_Å": 0.29, "bader_charges_e": {"Hf107": 2.6, "N119": -1.34, "N123": -1.34, "N134": -1.34, "N138": -1.35, "sum over the ligands": -1.1}, "gap_eV": {"r²SCAN+rVV10": 2.45, "HSE06-D3(BJ)": 3.39}, "band_edges_from_the_vacuum_eV": {"r²SCAN+rVV10": {"highest_filled": -4.81, "lowest_empty": -2.35}, "HSE06-D3(BJ)": {"highest_filled": -5.35, "lowest_empty": -1.96}}, "dipole_e_Å": 1.35, "positions_Å": "O104 6.81 9.11 15.86; Hf107 6.56 8.66 17.94; Cl113 6.98 6.22 16.80; Cl118 5.50 11.07 17.54; N119 6.27 7.03 19.46; C120 6.90 5.82 19.94; C121 4.99 7.28 19.59; C122 3.99 6.42 20.30; N123 4.66 8.41 18.95; C124 3.32 8.95 19.08; H125 7.97 5.89 19.74; H126 6.53 4.92 19.44; H127 6.77 5.70 21.02; H128 3.49 7.00 21.09; H129 3.22 6.11 19.59; H130 4.45 5.54 20.74; H131 3.06 9.13 20.13; H132 2.56 8.29 18.64; H133 3.28 9.91 18.56; N134 7.48 9.81 19.50; C135 7.24 10.99 20.30; C136 8.67 9.22 19.41; C137 9.90 9.63 20.15; N138 8.66 8.22 18.54; C139 9.84 7.47 18.24; H140 7.55 10.85 21.33; H141 6.17 11.20 20.29; H142 7.75 11.87 19.89; H143 9.73 10.51 20.76; H144 10.24 8.82 20.79; H145 10.70 9.84 19.43; H146 10.59 8.07 17.71; H147 9.58 6.60 17.63; H148 10.33 7.08 19.15"}, {"state": "H(Me₂amd)", "formula": "C₄H₁₀N₂", "other_starts_relaxed_by_dft_lie_higher_by_eV": [0.05], "bonded_neighbours_Å": {"H1": "N2 1.00"}, "bader_charges_e": {"H1": 0.39, "N6": -1.24}}, {"state": "HCl", "formula": "HCl", "bonded_neighbours_Å": {"H1": "Cl2 1.28"}, "bader_charges_e": {"H1": 0.29, "Cl2": -0.29}}, {"state": "the surface without its Hf atom and 4 Cl", "formula": "Hf₃₅O₆₀Cl₂₀", "other_starts_relaxed_by_dft_lie_higher_by_eV": [0.0, 0.34, 0.34, 0.5], "bonded_neighbours_Å": {"Cl115": "Hf94 2.48, Hf101 2.60", "O104": "Hf88 1.93, Hf101 1.98", "Hf101": "O104 1.98, O98 1.98, O77 2.00, O93 2.15, O87 2.29, Cl115 2.60", "Hf94": "O99 2.06, O85 2.11, O82 2.12, O93 2.16, O73 2.22, Cl115 2.48, Cl111 2.68", "Cl108": "Hf59 2.53, Hf89 2.55", "Cl109": "Hf95 2.54, Hf100 2.62", "Hf89": "O105 2.04, O80 2.05, O85 2.20, O83 2.25, O71 2.34, Cl114 2.38, Cl108 2.55", "Hf88": "O104 1.93, O84 2.08, O92 2.14, O79 2.20, O72 2.24, O87 2.26, Cl113 2.69"}, "gap_eV": {"r²SCAN+rVV10": 3.48, "HSE06-D3(BJ)": 4.45}, "dipole_e_Å": 0.34, "positions_Å": "Hf88 2.24 9.04 14.48; Hf89 7.80 5.41 14.71; Hf94 8.46 9.37 14.71; Hf101 5.12 10.62 14.81; O104 3.85 9.27 15.52; Cl108 5.81 6.82 13.96; Cl109 3.71 5.14 16.27; Cl115 6.57 9.03 16.29"}, {"state": "HfCl₂(Me₂amd)₂", "formula": "HfC₈H₁₈N₄Cl₂", "other_starts_relaxed_by_dft_lie_higher_by_eV": [0.18], "bonded_neighbours_Å": {"Hf1": "N23 2.18, N4 2.18, N8 2.20, N19 2.20, Cl3 2.40, Cl2 2.40, C21 2.63, C6 2.63"}, "bader_charges_e": {"Hf1": 2.55, "Cl2": -0.7, "Cl3": -0.7, "N4": -1.34, "N8": -1.34, "N19": -1.34, "N23": -1.34}, "homo_lumo_gap_eV": {"r²SCAN+rVV10": 3.74, "HSE06-D3(BJ)": 4.7}, "positions_Å": "Hf1 10.36 9.77 10.09; Cl2 9.39 9.66 12.28; Cl3 12.00 11.48 10.48; N4 11.20 7.77 10.33; C5 11.34 6.68 11.26; C6 11.89 7.83 9.19; C7 12.93 6.83 8.81; N8 11.57 8.90 8.47; C9 12.29 9.31 7.29; H10 10.76 6.92 12.15; H11 10.96 5.74 10.85; H12 12.37 6.52 11.57; H13 13.80 6.94 9.46; H14 13.25 6.94 7.77; H15 12.54 5.82 8.96; H16 12.23 8.57 6.49; H17 11.85 10.24 6.92; H18 13.35 9.52 7.50; N19 8.48 9.06 9.18; C20 7.51 8.02 9.37; C21 8.17 10.27 8.73; C22 6.82 10.67 8.23; N23 9.19 11.12 8.83; C24 9.11 12.49 8.40; H25 8.01 7.15 9.79; H26 7.04 7.71 8.43; H27 6.71 8.31 10.07; H28 6.29 11.22 9.02; H29 6.90 11.34 7.38; H30 6.22 9.80 7.96; H31 8.26 13.02 8.85; H32 9.03 12.57 7.31; H33 10.02 13.00 8.70"}, {"state": "HfCl₄", "formula": "HfCl₄", "bonded_neighbours_Å": {"Hf1": "Cl5 2.30, Cl4 2.30, Cl2 2.30, Cl3 2.30"}, "bader_charges_e": {"Hf1": 2.39, "Cl5": -0.6}}]}, "run_times": ["r²SCAN+rVV10 relaxation in our DFT code, with the learned potential PET-MAD choosing the steps, 33 runs (115 to 148 atoms): 49 to 320 s each on 16 vCPUs (AMD EPYC, AMD EPYC 9755, Intel Xeon, Intel Xeon Platinum 8488C).", "r²SCAN+rVV10 single point in our DFT code, with a search for lower electronic states, 33 runs (115 to 148 atoms): 109 to 342 s each on 16 vCPUs (AMD EPYC, AMD EPYC 9755, Intel Xeon).", "search for low forms with the learned potential PET-MAD and D3(BJ), 6 runs (115 to 148 atoms): 1,187 to 3,925 s each on 16 vCPUs (AMD EPYC, Intel Xeon).", "search for low forms with the learned potential PET-MAD and D3(BJ), 3 runs (115 to 120 atoms): 1,703 to 2,134 s each on 32 vCPUs (AMD EPYC, Intel Xeon).", "rev-vdW-DF2 single point in our DFT code, with a search for lower electronic states, 5 runs (115 to 148 atoms): 59 to 188 s each on 16 vCPUs (AMD EPYC, AMD EPYC 9755).", "RPBE single point in our DFT code, with a search for lower electronic states, 5 runs (115 to 148 atoms): 42 to 158 s each on 16 vCPUs (AMD EPYC, AMD EPYC 9755).", "HSE06-D3(BJ) single point in our DFT code, with a search for lower electronic states, 3 runs (120 to 148 atoms): 22 to 35 s each on one H100.", "ωB97M-V single point in our DFT code, with a search for lower electronic states, 3 runs (120 to 148 atoms): 73 to 79 s each on one H100.", "search for a molecule's low forms with the learned potential OrbMol-v2, 4 runs (2 to 33 atoms): 9 to 198 s each on 8 vCPUs (AMD EPYC, Intel Xeon).", "r²SCAN+rVV10 relaxation of a molecule in our DFT code, with the learned potential OrbMol-v2 choosing the steps, 6 runs (2 to 33 atoms): 13 to 231 s each on 16 vCPUs (AMD EPYC, Intel Xeon).", "r²SCAN+rVV10 single point of a molecule in our DFT code, with a search for lower electronic states, 4 runs (2 to 16 atoms): 37 to 47 s each on 8 vCPUs (AMD EPYC).", "rev-vdW-DF2 single point of a molecule in our DFT code, with a search for lower electronic states, 3 runs (2 to 16 atoms): 21 to 47 s each on 8 vCPUs (AMD EPYC).", "RPBE single point of a molecule in our DFT code, with a search for lower electronic states, 3 runs (2 to 16 atoms): 9 to 29 s each on 8 vCPUs (AMD EPYC).", "HSE06-D3(BJ) single point of a molecule in our DFT code, with a search for lower electronic states, 2 runs (16 to 33 atoms): 27 to 296 s each on 16 vCPUs (AMD EPYC, Intel Xeon).", "ωB97M-V single point of a molecule in our DFT code, with a search for lower electronic states (16 atoms): 129 s on 16 vCPUs (AMD EPYC).", "HSE06-D3(BJ) single point of a molecule in our DFT code, with a search for lower electronic states (2 atoms): 17 s on 8 vCPUs (AMD EPYC).", "ωB97M-V single point of a molecule in our DFT code, with a search for lower electronic states (2 atoms): 60 s on 8 vCPUs (AMD EPYC).", "HSE06-D3(BJ) single point in our DFT code, with a search for lower electronic states (115 atoms): 23 s on one H200.", "ωB97M-V single point in our DFT code, with a search for lower electronic states (115 atoms): 60 s on one H200.", "r²SCAN+rVV10 single point of a molecule in our DFT code, with a search for lower electronic states, 2 runs (33 atoms): 111 to 113 s each on 16 vCPUs (AMD EPYC, Intel Xeon).", "rev-vdW-DF2 single point of a molecule in our DFT code, with a search for lower electronic states (33 atoms): 94 s on 16 vCPUs (AMD EPYC).", "RPBE single point of a molecule in our DFT code, with a search for lower electronic states (33 atoms): 36 s on 16 vCPUs (Intel Xeon).", "a run of our DFT code that needed more memory (33 atoms): 458 s on 16 vCPUs (Intel Xeon).", "ωB97M-V single point of a molecule in our DFT code, with a search for lower electronic states (33 atoms): 274 s on 32 vCPUs (Intel Xeon).", "HSE06-D3(BJ) single point of a molecule in our DFT code, with a search for lower electronic states (5 atoms): 12 s on one H100.", "ωB97M-V single point of a molecule in our DFT code, with a search for lower electronic states (5 atoms): 16 s on one H200.", "HSE06-D3(BJ) single point in our DFT code, with a search for lower electronic states (115 atoms): 547 s on 16 vCPUs (AMD EPYC).", "ωB97M-V single point in our DFT code, with a search for lower electronic states (115 atoms): 2,744 s on 16 vCPUs (AMD EPYC)."]}